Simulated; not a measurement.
{"formula": "AlSb", "space_group": "F-43m", "property": "a dopant's or impurity's charge states, levels and formation energy", "of": {"defect": "interstitial F"}, "series": ["Guests between the atoms in AlSb (F-43m)", "F between the atoms in different crystals"], "results": {"r²SCAN+rVV10": {"method": {"name": "r²SCAN+rVV10 supercell at one k-point, searched from several starting structures in PBEsol, corrected for its size, and set against HSE06's band edges, with the energies of the states that are stable or nearly so from a larger supercell of 128 atoms at four k-points", "program": "VASP 6.6.1 for the supercells and the alignment of the band edges, and our DFT code for the host's permittivities, gap in HSE06 and competing phases, with our own scripts for the search, the relaxations and the size correction", "known_error": "As it's run here, against 10 measured levels of interstitials (all in Si or Ge), this method was 0.08 eV off on average, or 7% of the gap (18% at worst), where guessing mid-gap is 27% off. Any that it didn't find in the gap (2) count as at its edge. That passed our mark. The tests of the method as it's run here weren't blind: the calculation, and our rules for which values count, were refined after results on those cases had been seen, though nothing was fitted to them. Formation energies were checked only for 8 interstitial 3d metals in Si, and were 0.43 eV (16%) from measured ones on average, and mostly too low.", "formation_energies": "They are VASP's, all raised by 0.06 eV, which is our DFT code's difference from it on single points at a charge of −1, each with its own elements. That is because VASP's PAW files here are lighter."}, "values": {"host_band_gap_in_HSE06_eV": 1.76, "stable_charges": [1, -1], "transition_levels": [{"charges": "+1/-1", "above_valence_band_eV": 0.27, "below_conduction_band_eV": 1.49}], "formation_energy_with_fermi_level_at_valence_band_top_eV": {"+1": 1.96, "-1": 2.5}, "formation_energy_with_fermi_level_in_mid_gap_eV": 1.62, "growth_for_these_energies": {"favours_the_defect": "most", "chemical_potentials_from_elements_at_0_K_eV": {"F": -5.06}, "in_equilibrium_with": ["elemental Sb", "solid AlF₃ from the Materials Project"]}}, "bader_charges": {"method": "Bader's partition of r²SCAN+rVV10's density in our DFT code, on VASP's structures and spins, in units of e. They are usually much smaller than formal charges.", "by_the_cell's_charge": {"+1": {"guest": -0.91, "nearest_neighbours": [{"element": "Al", "count": 1, "mean_charge": 2.07, "in_the_perfect_crystal": 1.84}]}, "−1": {"guest": -1.0, "nearest_neighbours": [{"element": "Al", "count": 2, "mean_charge": 1.99, "in_the_perfect_crystal": 1.84}]}}}, "second_code": {"method": "Our DFT code repeated the stable states in r²SCAN+rVV10 as single points on VASP's structures and spins, with its own PAW files and its own energies of the elements. It then searched each for a lower electronic state, with the spin free and the atoms held. The structures, the band edges, any change in a larger supercell and any hydrogen-like estimate are taken from the first calculation, so those aren't checked.", "levels_above_valence_band": {"(+1/−1)": {"VASP_eV": 0.27, "dft_eV": 0.28, "difference_as_percent_of_the_gap": 0.7}}, "formation_energy_from_the_elements_in_mid_gap": {"VASP_eV": -3.5, "dft_eV": -3.44, "difference_as_percent": 1.7}, "search_by_charge": {"+1": "It found no state more than 0.05 eV lower.", "−1": "It found no state more than 0.05 eV lower."}}}, "HSE06": {"method": {"name": "HSE06 supercell at one k-point, with the atoms relaxed from where r²SCAN+rVV10 left them after a search in PBEsol, and corrected for its size, with r²SCAN+rVV10's changes of energy in a larger supercell of 128 atoms at four k-points", "program": "Our DFT code, after the semilocal runs in VASP 6.6.1, with our own scripts for the search, the relaxations and the size correction", "known_error": "As it's run here, against 9 measured levels of interstitials (all in Si or Ge), this method was 0.13 eV off on average, or 12% of the gap (28% at worst), where guessing mid-gap is 26% off. Any that it didn't find in the gap (2) count as at its edge. That missed our pass mark, since it lacked over a fifth of the levels. It gave no value for 1 more. The tests of the method as it's run here weren't blind: the calculation, and our rules for which values count, were refined after results on those cases had been seen, though nothing was fitted to them."}, "values": {"host_band_gap_eV": 1.76, "stable_charges": [1, -1], "transition_levels": [{"charges": "+1/-1", "above_valence_band_eV": 0.23, "below_conduction_band_eV": 1.52}]}}, "DD-RSH-CAM": {"method": {"name": "DD-RSH-CAM supercell at one k-point, with the atoms relaxed from where r²SCAN+rVV10 left them after a search in PBEsol, and corrected for its size, with r²SCAN+rVV10's changes of energy in a larger supercell of 128 atoms at four k-points", "program": "Our DFT code, after the semilocal runs in VASP 6.6.1, with our own scripts for the search, the relaxations and the size correction", "known_error": "As it's run here, against 9 measured levels of interstitials (all in Si or Ge), this method was 0.23 eV off on average, or 20% of the gap (54% at worst), and mostly too high, where guessing mid-gap is 26% off. Any that it didn't find in the gap (2) count as at its edge. That missed our pass mark, since it lacked over a fifth of the levels. It gave no value for 1 more. The tests of the method as it's run here weren't blind: the calculation, and our rules for which values count, were refined after results on those cases had been seen, though nothing was fitted to them."}, "values": {"host_band_gap_eV": 1.79, "stable_charges": [1, -1], "transition_levels": [{"charges": "+1/-1", "above_valence_band_eV": 0.28, "below_conduction_band_eV": 1.51}]}}}, "agreement": "The functionals r²SCAN+rVV10, HSE06 and DD-RSH-CAM agree that this defect can turn positive (a donor level) or negative (an acceptor level), and that it is stable at a charge of +1 and −1. A level counts here however deep it is, and needn't dope the crystal. The one level that can be compared is (+1/−1): r²SCAN+rVV10, HSE06 and DD-RSH-CAM put it 15%, 13% and 16% of the way up their gaps, and differ by 3% of the gap. These results aren't independent: the hybrids start from r²SCAN+rVV10's structures and spins, or from each other's, and try no other charge, and r²SCAN+rVV10 takes HSE06's band edges.", "formation_energy_from_the_elements_in_mid_gap": {"about": "The guest comes from its element at 0 K, and any atom that it replaces returns to its own, so no compound limits their chemical potentials. The Fermi level is in the middle of HSE06's gap, and each method has its own lowest charge there. The elements have r²SCAN's structures and magnetic orders in each method, but for weak moments and moves worth under 0.05 eV, and any change that r²SCAN found in a larger supercell is added in each. Unless it's noted otherwise, the r²SCAN and rev-vdW-DF2 values are VASP's, shifted by our DFT code's difference from it on single points in r²SCAN. The HSE06 value comes from the same code and supercells as its levels, with no dispersion forces. The rev-vdW-DF2 value comes from single points in VASP on r²SCAN's structures and spins, at each charge within 0.5 eV of the lowest in r²SCAN. HSE06's and rev-vdW-DF2's formation energies haven't been checked against measurements.", "r²SCAN+rVV10": {"program": "VASP, shifted towards our DFT code", "charge": -1, "energy_eV": -3.44}, "HSE06": {"program": "our DFT code", "charge": -1, "energy_eV": -3.18, "by_charge_with_fermi_level_at_valence_band_top_eV": {"+1": -2.77, "−1": -2.3}}, "rev-vdW-DF2": {"program": "VASP, shifted towards our DFT code", "charge": -1, "energy_eV": -3.4}, "agreement": {"on_the_sign": "they agree", "spread_eV": 0.26, "spread_as_percent_of_the_mean_size": 8}}, "explaining_quantities": {"about": "These are for the first supercell, and the charges that came out stable, except those whose energy is only an estimate. Each functional relaxes from the last one's structure, and stops once it's predicted to gain under 8 meV more (16 in r²SCAN, after its first step), so distances may be a few hundredths of an Å off its own minimum, or still the last one's. One k-point can split bonds that should be equal, by as much as 6% for a soft centre in a narrow gap, and so a splitting of that size doesn't show a real distortion. A guest's move off its site may be false too. Orbitals are Kohn–Sham ones at the supercell's one k-point, which misses the band edges, and count from that functional's own valence-band top with no correction for the cell's charge, so they aren't transition levels. The nearest atoms needn't all be bonded.", "host_band_edges_on_r²SCAN+rVV10's_structure_with_the_mean_potentials_aligned": {"r²SCAN+rVV10": {"valence_band_top_eV": 0.0, "conduction_band_bottom_eV": 1.42}, "HSE06": {"valence_band_top_eV": -0.26, "conduction_band_bottom_eV": 1.49}}, "host_static_permittivity_in_r²SCAN_principal_values": [11.5, 11.5, 11.5], "r²SCAN+rVV10": {"moments_and_shares": "within VASP's atomic spheres", "by_charge": {"+1": {"nearest_atoms_Å": {"Al": [1.73, 3.3], "Sb": [2.35, 3.15]}, "largest_move_of_a_host_atom_Å": 0.79, "the_cell's_moment_μB": 0, "highest_filled_orbital": {"eV": -0.25, "percent_on_the_guest": 0}, "lowest_empty_orbital": {"eV": 1.1, "percent_on_the_guest": 10}}, "-1": {"no_atom_moved_in_this_functional": true, "nearest_atoms_Å": {"Al": [1.93, 1.96, 3.01], "Sb": [2.98]}, "largest_move_of_a_host_atom_Å": 0.54, "the_cell's_moment_μB": 0, "highest_filled_orbital": {"eV": -0.05, "percent_on_the_guest": 1}, "lowest_empty_orbital": {"eV": 1.79, "percent_on_the_guest": 0}}}}, "HSE06": {"moments_and_shares": "Hirshfeld's and Voronoi's, in our DFT code", "by_charge": {"+1": {"nearest_atoms_Å": {"Al": [1.73, 3.3], "Sb": [2.33, 3.16]}, "largest_move_of_a_host_atom_Å": 0.78, "the_cell's_moment_μB": 0, "highest_filled_orbital": {"eV": -0.29, "percent_on_the_guest": 0}, "lowest_empty_orbital": {"eV": 1.48, "percent_on_the_guest": 8}}, "-1": {"nearest_atoms_Å": {"Al": [1.93, 1.96, 3.01], "Sb": [2.96]}, "largest_move_of_a_host_atom_Å": 0.53, "the_cell's_moment_μB": 0, "highest_filled_orbital": {"eV": -0.1, "percent_on_the_guest": 0}, "lowest_empty_orbital": {"eV": 2.13, "percent_on_the_guest": 0}}}}, "DD-RSH-CAM": {"moments_and_shares": "Hirshfeld's and Voronoi's, in our DFT code", "by_charge": {"+1": {"nearest_atoms_Å": {"Al": [1.7, 3.31], "Sb": [2.23, 3.19]}, "largest_move_of_a_host_atom_Å": 0.74, "the_cell's_moment_μB": 0, "highest_filled_orbital": {"eV": -0.3, "percent_on_the_guest": 0}, "lowest_empty_orbital": {"eV": 1.56, "percent_on_the_guest": 8}}, "-1": {"nearest_atoms_Å": {"Al": [1.92, 1.95, 3.01], "Sb": [2.96]}, "largest_move_of_a_host_atom_Å": 0.54, "the_cell's_moment_μB": 0, "highest_filled_orbital": {"eV": -0.1, "percent_on_the_guest": 0}, "lowest_empty_orbital": {"eV": 2.16, "percent_on_the_guest": 0}}}}}, "structure": {"host": {"relaxed_in": "r²SCAN+rVV10", "relaxed_by": "our DFT code", "cell": {"a": 6.158}, "sites": [["Al", "4a", 0, 0, 0], ["Sb", "4c", 0.25, 0.25, 0.25]], "starting_structure": "a measured one from the Crystallography Open Database"}, "defect_in_r²SCAN+rVV10": {"supercell_vectors_Å": [[9.237, 0.0, -9.237], [0.0, 9.237, -9.237], [9.237, 9.237, 0.0]], "the_16_nearest_atoms_from_the_guest_by_charge_Å": {"+1": [["Al", 0.78, 1.42, -0.63], ["Sb", -1.6, -0.41, 1.67], ["Sb", 2.28, -0.14, -2.16], ["Al", -2.76, -1.79, -0.34], ["Al", 0.42, -1.73, 2.87], ["Sb", -1.04, 2.85, -1.88], ["Sb", 2.01, 2.82, 1.2], ["Sb", -1.01, -3.11, -1.84], ["Sb", 1.95, -3.09, 1.14], ["Al", 0.54, -1.68, -3.48], ["Al", 3.6, -1.66, -0.41], ["Al", -2.62, 1.74, 2.71], ["Al", -2.58, 1.33, -3.45], ["Sb", -4.16, -0.16, -1.89], ["Al", 3.58, 1.31, 2.72], ["Sb", 2.01, -0.16, 4.29]], "-1": [["Al", 1.2, 0.92, 1.2], ["Al", -1.2, 0.94, -1.22], ["Sb", 0.01, 2.98, -0.01], ["Al", -1.59, -2.0, 1.59], ["Al", 1.61, -2.0, -1.6], ["Sb", -3.11, -0.43, 0.04], ["Sb", 0.07, -0.43, -3.12], ["Sb", -0.05, -0.43, 3.12], ["Sb", 3.12, -0.43, -0.05], ["Sb", 0.01, -3.46, 0.0], ["Sb", 2.92, 2.46, 2.91], ["Sb", -2.92, 2.47, -2.94], ["Al", -1.57, 4.34, 1.58], ["Al", 1.6, 4.33, -1.59], ["Al", -4.62, 1.14, 1.55], ["Al", -1.54, 1.14, 4.64]]}}}, "notes": {"on all the methods": ["Charges from +1 to −1 were calculated, in a supercell of 54 atoms whose images lie 13.1 Å apart. There, at one mean-value k-point, away from Γ, VASP relaxed 39 defect structures with PBEsol, and then, with r²SCAN+rVV10, the best at each charge that the defect held. A relaxation stops, often at its first step in the second functional, once it is predicted to gain under 4 meV more in the first or 8 meV in the second (16 after its first step), and that gain is counted. One that runs out of steps may have up to 50 meV left. The size correction (after Kumagai and Oba) uses a static permittivity of 11.5. Of the structures in PBEsol, 24 began from random places, at charges of +1 and −1, and one of these came to no usable end. Where PBEsol left other forms near the best there, the lowest few were relaxed in r²SCAN+rVV10 too. Last, three in PBEsol began from the best structure of a nearby charge. That stage found no clearly lower state that is counted. Since the first supercell's size can decide between close structures, two more of them, at a charge of +1, were relaxed in r²SCAN+rVV10 in a larger one too. No clearly lower state came of that.", "Only its likeliest places and some random ones were calculated, so a lower one may have been missed.", "A guest that takes a host atom's site, and leaves that atom between the others, can count as this defect too, but the search often misses such forms. The values aren't compared with those of the two as separate defects, which may cost less.", "Only the nearest neighbours are listed, so longer bonds may be left out.", "Every value leaves out spin–orbit coupling, which in r²SCAN+rVV10 narrows the host's gap by 0.21 eV (14%).", "The host was relaxed with its symmetry kept. On a coarser k-mesh that both codes took, VASP's gap with the supercell's PAW files differs from our DFT code's in HSE06 by +0.052 eV (+3.0%), and in DD-RSH-CAM by +0.204 eV (+11.4%). The conduction-band bottom is set by our DFT code's gap, so depths below it from VASP's cells would change by as much against VASP's own.", "DD-RSH-CAM's share of exact exchange comes from the electronic permittivity in r²SCAN, and wasn't made self-consistent. Fitted to the screening in the random-phase approximation on r²SCAN's bands, its inverse range is 1.14 Å⁻¹.", "The search can still miss a lower structure. In 91 settled defects of a random sample, twelve further random starting structures at each charge that they held lowered the least energy at some Fermi level by over 0.1 eV in 11, in r²SCAN's first supercell. The median of those falls was 0.4 eV (17% of the gap), and the largest 1.9 eV. Counting unstable charges too, 27 of 424 states fell by over 0.1 eV. This record's values include no such further random structures.", "To scale any error here, 0.1 eV is 5.7% of this crystal's gap in HSE06. The tests and other runs of ours that the methods' notes cite mostly used earlier builds of the programs."], "on r²SCAN+rVV10": ["Aligned by the mean electrostatic potential, HSE06's valence-band top lies 0.26 eV below r²SCAN+rVV10's, and its conduction-band bottom 0.07 eV above r²SCAN+rVV10's, whose gap is 1.42 eV with the supercell's settings. Unless it is said below, a deep level stays put while those edges move, so its depth changes by that edge's shift.", "With r²SCAN+rVV10, VASP also relaxed the states that are stable or nearly so in a larger supercell, of 128 atoms whose images lie 17.4 Å apart, and corrected them likewise. That changed their energies by +0.31 eV at +1, +0.10 eV at 0 and +0.03 eV at −1. In that cell they and the perfect crystal were last relaxed with four k-points in place of one, which by itself changed their energies by up to 0.14 eV. The results include those changes, while the structures are the first cell's. Any other charge takes the change of the nearest one that was repeated. Counting from the valence-band top, the first cell alone gave (+1/−1) at 0.41 eV. A still larger cell might move (+1/−1) by up to as much again, either way.", "The level (+1/−1) takes more than one electron at once (negative U), and there the charge 0 lies 0.21 eV higher by a hydrogen-like estimate.", "At a charge of −1, it has 2 Al at 1.93 to 1.96 Å. At a charge of +1, it has 1 Al at 1.73 Å, and one Sb atom has moved 0.8 Å away from it, and two Sb have formed a bond of 3.33 Å.", "From its element at 0 K, whatever else that would form, it costs 5.06 eV less.", "F₂ is taken as no richer than at 1000 K and 1 bar, and all else is at 0 K.", "The chemical potentials rest on energies at 0 K in r²SCAN+rVV10, by our DFT code, of the elements, the host and any competing phases, each relaxed within its symmetry and searched for lower magnetic states in small cells. Those phases were picked from lists of known and predicted crystals by earlier calculations and learned potentials' estimates, so one may have been missed. Unmeasured cells that seem to be only the host with a little of the guest weren't counted."], "on HSE06": ["Our DFT code then relaxed the perfect cell and three of the defect's structures in HSE06, on the same lattice but without dispersion forces. The perfect cell's atoms hardly moved. The valence-band top is the perfect cell's highest level, moved by HSE06's step from its k-point to the true top, and the gap of 1.8 eV is HSE06's by our DFT code.", "At each structure's end our DFT code searched for a lower electronic state, with the net spin free. The atoms were held in that search, so it can miss a state that is lower only once they have moved. For the states that count it found none more than 0.03 eV lower.", "With r²SCAN+rVV10, VASP also relaxed the states that are stable or nearly so in a larger supercell, of 128 atoms whose images lie 17.4 Å apart, and corrected them likewise. That changed their energies by +0.31 eV at +1, +0.10 eV at 0 and +0.03 eV at −1. In that cell they and the perfect crystal were last relaxed with four k-points in place of one, which by itself changed their energies by up to 0.14 eV. HSE06 wasn't run in that cell, and its energies at those charges are given the same changes. A still larger cell might move a level by up to as much again, either way. Any other charge takes the change of the nearest one that was repeated.", "As the Fermi level rises through the gap, the defect's charge goes from +1 to −1. (+1/−1) lies 0.23 eV above the valence-band top and 1.52 eV below the conduction-band bottom. It takes more than one electron at once (negative U), and there the charge 0 lies 0.18 eV higher by a hydrogen-like estimate.", "Counting from the valence-band top, the study from r²SCAN+rVV10's energies, in the same gap, has (+1/−1) at 0.27 eV.", "At a charge of −1, it has 2 Al at 1.93 to 1.96 Å. At a charge of +1, it has 1 Al at 1.73 Å, and one Sb atom has moved 0.8 Å away from it.", "The defect's own relaxation in HSE06 gained 0.02 eV at +1, 0.02 eV at 0 and 0.01 eV at −1."], "on DD-RSH-CAM": ["Our DFT code then relaxed the perfect cell and three of the defect's structures in DD-RSH-CAM, on the same lattice but without dispersion forces. The perfect cell's atoms hardly moved. The valence-band top is the perfect cell's highest level, moved by DD-RSH-CAM's step from its k-point to the true top, and the gap of 1.8 eV is DD-RSH-CAM's by our DFT code. DD-RSH-CAM's share of exact exchange falls from 100% at short range to 10% at long range, which is the inverse of the crystal's electronic permittivity, and is half way between at 0.4 Å.", "At each structure's end our DFT code searched for a lower electronic state, with the net spin free. The atoms were held in that search, so it can miss a state that is lower only once they have moved. For the states that count it found none more than 0.03 eV lower.", "With r²SCAN+rVV10, VASP also relaxed the states that are stable or nearly so in a larger supercell, of 128 atoms whose images lie 17.4 Å apart, and corrected them likewise. That changed their energies by +0.31 eV at +1, +0.10 eV at 0 and +0.03 eV at −1. In that cell they and the perfect crystal were last relaxed with four k-points in place of one, which by itself changed their energies by up to 0.14 eV. DD-RSH-CAM wasn't run in that cell, and its energies at those charges are given the same changes. A still larger cell might move a level by up to as much again, either way. Any other charge takes the change of the nearest one that was repeated.", "As the Fermi level rises through the gap, the defect's charge goes from +1 to −1. (+1/−1) lies 0.28 eV above the valence-band top and 1.51 eV below the conduction-band bottom. It takes more than one electron at once (negative U), and there the charge 0 lies 0.23 eV higher by a hydrogen-like estimate.", "Counting from the valence-band top, the study from r²SCAN+rVV10's energies, in HSE06's gap of 1.8 eV, has (+1/−1) at 0.27 eV. That puts (+1/−1) 1.49 eV below HSE06's conduction-band bottom.", "At a charge of −1, it has 2 Al at 1.92 to 1.95 Å. At a charge of +1, it has 1 Al at 1.70 Å, and one Sb atom has moved 0.7 Å away from it.", "The defect's own relaxation in DD-RSH-CAM gained 0.06 eV at +1, 0.05 eV at 0 and 0.01 eV at −1."]}, "run_times": ["HSE06 single point, with a search for lower states, in our DFT code (54 atoms): 12 s on one H200.", "HSE06 relaxation, with a search for lower states, in our DFT code, 4 runs (54 to 55 atoms): 14 to 19 s each on one H200.", "HSE06 band edges of the host in our DFT code (2 atoms): 14 s on 16 vCPUs (Intel Xeon).", "DD-RSH-CAM single point, with a search for lower states, in our DFT code (54 atoms): 18 s on one H200.", "DD-RSH-CAM relaxation, with a search for lower states, in our DFT code, 4 runs (54 to 55 atoms): 13 to 25 s each on one H200.", "DD-RSH-CAM band edges of the host in our DFT code (2 atoms): 27 s on 16 vCPUs (Intel Xeon).", "HSE06 single point of a reference in our DFT code (2 atoms): 5 s on 8 vCPUs (AMD EPYC).", "r²SCAN+rVV10 single point, with a search for lower states, in our DFT code, 3 runs (54 to 55 atoms): 58 to 134 s each on 8 vCPUs (AMD EPYC, Intel Xeon).", "r²SCAN+rVV10 single point of a reference in our DFT code (2 atoms): 4 s on 8 vCPUs (AMD EPYC)."]}